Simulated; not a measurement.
{"formula": "Li3BaReN3", "space_group": "R-3", "property": "spin–orbit splittings at the band edges", "method": {"name": "r²SCAN with spin–orbit coupling", "program": "dft", "known_error": "In our tests on 11 semiconductors with no atom heavier than tellurium, r²SCAN's split-off energies were typically 5% under the measured ones (in Carrier and Wei, arXiv:cond-mat/0403409), while its gaps are usually too narrow, and its spin splittings have had only one test against measurement (Sakano et al., arXiv:1205.3005)."}, "notes": ["The bands, and so the gap, were made self-consistent with spin–orbit coupling, with no atom moved.", "The crystal has an inversion, which with time reversal keeps every level twofold, so no band's spins are split.", "Coordinates of k are in the reciprocal axes of the conventional cell."], "structure": {"cell": {"a": 5.944, "c": 20.139}, "sites": [["Li", "18f", 0.0255, 0.3943, 0.3675], ["Ba", "6c", 0, 0, 0.1634], ["Re", "6c", 0, 0, 0.4372], ["N", "18f", 0.0049, 0.2955, 0.5971]], "relaxed_in": "r²SCAN", "starting_structure": "a guess, made by putting other elements into a structure that a learned potential had relaxed, and scaling its cell"}, "values": {"r²SCAN_gap_without_the_coupling_eV": 0.98, "r²SCAN_gap_with_the_coupling_eV": 0.91, "valence_top_at": "near k = (0.69, −0.33, 0.15)", "conduction_bottom_at": "zone-boundary point k = (0.5, 0, 0.5)", "valence_spin_splitting_meV": 0, "valence_spin_splitting_coefficient_α_eV_Å": 0, "conduction_spin_splitting_meV": 0, "conduction_spin_splitting_coefficient_α_eV_Å": 0}, "ground_state": {"method": "r²SCAN", "program": "dft", "energy_above_hull_meV_per_atom": 0, "magnetic_order": "none"}, "notes_on_the_results": {"notes": ["Without the coupling, neither edge is a threefold level that lies clear of the other bands, so no split-off energy is given.", "The remaining notes are on the crystal's structure and ground state.", "At its size, the gap in r²SCAN is typically 20 to 40% too narrow, by our tests, and can be under half the real one."]}, "run_times": {"this_property": ["r²SCAN+SOC single point with band energies (16 atoms, 4×4×4 k-mesh, with a search for the band edges over many further k-points): 12 s on 16 vCPUs (Intel Xeon)."]}}